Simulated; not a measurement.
{"conductor": "PdSi (MnP type)", "space_group": "Pnma (62)", "shape": "a free-standing wire along [010]", "atoms_in_the_bare_cut's_repeat": "Pd7Si7", "nominal_diameter_nm_at_r²SCAN's_lattice": 0.87, "series": ["The wires of PdSi (MnP type) along [010]", "Conductors' bare wires of about 0.8 nm in diameter"], "about": "The ballistic conductance counts the channels that are open along the current, with the atoms at rest. It's the most that this perfect periodic structure could pass, with ideal contacts, and isn't a resistivity: a real line conducts far less once it's longer than a mean free path, and roughness can scatter its surface's states most.", "method": "Plane-wave PAW DFT in VASP, in r²SCAN, PBEsol, RPBE and PBEsol+SOC, at 450 eV, with the datasets Si and Pd, about 11 Å of vacuum and no dipole correction. The structure is r²SCAN's, and in PBEsol and RPBE it's scaled evenly to that method's own bulk volume, without being relaxed again. PBEsol+SOC adds spin–orbit coupling to PBEsol's converged potential, without further self-consistency. The self-consistent run, which gives the work function, has a Gaussian smearing of 0.06 eV, and k-points that span 60 Å or more. In its fixed potential we took the bands and their slopes at 51 k-points in r²SCAN, on a mesh that is 3 times as fine near the Fermi level. Our own script then continued each level linearly across its cell of that mesh, found the chemical potential at 300 K, and averaged the number of open channels over the electrons' energies. The bulk's values are calculated likewise, along the same direction. The nominal diameter and cross-section are those of a cylinder that holds the conductor's atoms at the bulk's mean volume for an atom. The excess energy is at 0 K, over as much of the bulk crystal as its atoms make. 1 fΩ m² is 10⁻¹⁵ Ω m², and one quantum is 77.5 µS.", "structure_found_by": "Of the round cuts of about this diameter through the crystal, we took the one that breaks the fewest bonds for its girth and keeps near the formula, by a count of bonds and not by DFT. It keeps r²SCAN's bulk lattice along its axis, in the shortest repeat. PBEsol relaxed all its atoms, both as cut and from a shaken start with no symmetry. The shaken one ended no lower, to within 6 meV, so r²SCAN then relaxed the other. Longer repeats and other packings weren't searched, so it needn't be the lowest form, and a real wire might reconstruct or break up. r²SCAN's relaxation has 0.1 eV of smearing, and k-points that span 80 Å or more. With those it also tried a start with parallel moments and one with mixed signs. No moment of 0.1 μB stayed that lowers the cell by 3 meV, so the final runs start with no spin. r²SCAN was also searched again with its final run's settings, from parallel and mixed moments, and the lowest settled state is taken if it's over 3 meV lower, in that method alone and with no further relaxation.", "tests": "Our sums gave free electrons' exact conductance within 1% in one, two and three dimensions, but they can miscount at a node or a small gap, usually upwards, unless the mesh there is very fine. Several metals' bulk conductances are within about 1% of those that a second code, our DFT code, gave by another method, and CoSi's and CuAl2's within 3%. A finer mesh moved most tested bulks' by at most about 1%. In six wires, of Cu, Ru, Mo, NiAl, CoSi and NbAs, a cutoff of 600 eV, 5 Å more vacuum or denser k-points in the self-consistent run moved r²SCAN's conductance by at most 1.3%, its excess energy by 0.2% and its work function by 0.09 eV (2%). Two other settings matter more. ", "lab_check": "The conductance hasn't been checked against measurements. The work functions missed our check, on 24 clean faces of ten elements, in films of 1.5 nm or more, against Derry, Kern and Worth's recommended values (as arXiv:1902.07811 quotes them). On average r²SCAN's were 0.28 eV (5.9%) off, PBEsol's 0.20 eV (4.2%) and RPBE's 0.41 eV (8.7%), mostly too low, where our mark was 5%. Their changes between faces were 38 to 43% off, against a mark of 35%, though about 89% had the right sign.", "results": {"r²SCAN": {"ballistic_conductance_along": {"[010]": {"in_quanta_of_2e2_over_h": 3.78, "per_area_of_the_cross_section_per_fOhm_m2": 0.488, "the_bulk's_per_fOhm_m2": 0.491, "over_the_bulk's": 0.993, "quanta_with_the_chemical_potential_shifted_by_eV": {"-0.2": 4.02, "-0.1": 2.58, "+0.1": 4.8, "+0.2": 4.57}, "conductivity_over_the_bulk's_if_all_states_had_one_lifetime": 0.538}}, "density_of_states_at_the_chemical_potential_per_eV_and_atom_of_the_conductor": 0.483, "the_bulk's_density_of_states": 0.25, "work_function_eV": 4.59, "excess_energy_eV_per_atom": 0.747, "excess_energy_per_nominal_surface_J_m2": 1.77}, "PBEsol": {"lengths_scaled_by": 0.9943, "ballistic_conductance_along": {"[010]": {"in_quanta_of_2e2_over_h": 3.98, "per_area_of_the_cross_section_per_fOhm_m2": 0.519, "the_bulk's_per_fOhm_m2": 0.499, "over_the_bulk's": 1.04, "quanta_with_the_chemical_potential_shifted_by_eV": {"-0.2": 4.1, "-0.1": 2.64, "+0.1": 5.12, "+0.2": 4.1}, "conductivity_over_the_bulk's_if_all_states_had_one_lifetime": 0.576}}, "density_of_states_at_the_chemical_potential_per_eV_and_atom_of_the_conductor": 0.534, "the_bulk's_density_of_states": 0.26, "work_function_eV": 4.59, "excess_energy_eV_per_atom": 0.8, "excess_energy_per_nominal_surface_J_m2": 1.92}, "RPBE": {"lengths_scaled_by": 1.0116, "ballistic_conductance_along": {"[010]": {"in_quanta_of_2e2_over_h": 3.55, "per_area_of_the_cross_section_per_fOhm_m2": 0.447, "the_bulk's_per_fOhm_m2": 0.486, "over_the_bulk's": 0.921, "quanta_with_the_chemical_potential_shifted_by_eV": {"-0.2": 4.12, "-0.1": 2.47, "+0.1": 4.75, "+0.2": 4.37}, "conductivity_over_the_bulk's_if_all_states_had_one_lifetime": 0.504}}, "density_of_states_at_the_chemical_potential_per_eV_and_atom_of_the_conductor": 0.509, "the_bulk's_density_of_states": 0.273, "work_function_eV": 4.44, "excess_energy_eV_per_atom": 0.595, "excess_energy_per_nominal_surface_J_m2": 1.38}, "PBEsol+SOC": {"lengths_scaled_by": 0.9943, "ballistic_conductance_along": {"[010]": {"in_quanta_of_2e2_over_h": 3.99, "per_area_of_the_cross_section_per_fOhm_m2": 0.52, "the_bulk's_per_fOhm_m2": 0.492, "over_the_bulk's": 1.06, "quanta_with_the_chemical_potential_shifted_by_eV": {"-0.2": 4.05, "-0.1": 2.61, "+0.1": 5.14, "+0.2": 4.08}, "conductivity_over_the_bulk's_if_all_states_had_one_lifetime": 0.578}}, "density_of_states_at_the_chemical_potential_per_eV_and_atom_of_the_conductor": 0.538, "the_bulk's_density_of_states": 0.261}}, "agreement_on_the_conductance_per_area": {"[010]": {"range_across_methods_as_percent_of_their_mean": 15, "it_is": "above the bulk's in some methods, and below it in others"}}, "inside_the_wire": {"about": "In r²SCAN. The shares of the conductance along [010] weigh each state by its projections on the atoms' spheres, which favour d orbitals.", "a_bond_joins_atoms_of_the_ideal_cut_within_A": 2.93, "percent_of_the_bulk's_bonds_lost": 30, "mean_change_in_a_bond's_length_percent": -2.2, "widest_distance_across_between_nuclei_A": 7.5, "percent_of_atoms_that_lost_a_bond": 79, "percent_of_the_conductance_on_those": 84}, "structure_in_r²SCAN": {"repeat_A": [[3.4497, 0.0, 0.0]], "currents'_directions": {"[010]": [1.0, 0.0, 0.0]}, "atoms_A": [["Si", 0.862, 5.075, 8.537], ["Pd", 2.587, 4.008, 7.214], ["Si", 2.587, 2.884, 9.491], ["Pd", 2.587, 6.828, 7.855], ["Si", 0.862, 2.218, 6.401], ["Si", 2.587, 5.822, 5.577], ["Pd", 0.862, 4.139, 10.785], ["Pd", 0.862, 6.936, 10.05], ["Pd", 0.862, 4.258, 5.063], ["Pd", 2.587, 1.288, 7.69], ["Si", 0.862, 7.548, 6.015], ["Si", 2.587, 5.898, 11.384], ["Pd", 0.862, 1.401, 9.995], ["Si", 2.587, 8.547, 9.731]]}, "run_times": ["r²SCAN relaxation of a bulk crystal, in VASP, 2 runs (8 atoms): 133 to 293 s each on 16 vCPUs (AMD EPYC).", "r²SCAN bands of a bulk crystal, in VASP (8 atoms): 978 s on 32 vCPUs (AMD EPYC).", "PBEsol relaxation of a bulk crystal, in VASP, 2 runs (8 atoms): 43 to 218 s each on 16 vCPUs (Intel Xeon).", "PBEsol bands of a bulk crystal, in VASP (8 atoms): 445 s on 32 vCPUs (AMD EPYC).", "RPBE relaxation of a bulk crystal, in VASP, 2 runs (8 atoms): 90 to 262 s each on 16 vCPUs (AMD EPYC, Intel Xeon).", "RPBE bands of a bulk crystal, in VASP (8 atoms): 380 s on 32 vCPUs (AMD EPYC).", "PBEsol bands with spin–orbit coupling of a bulk crystal, in VASP (8 atoms): 1,431 s on 32 vCPUs (AMD EPYC).", "PBEsol relaxation of a wire, in VASP, 2 runs (14 atoms): 204 to 217 s each on 32 vCPUs (AMD EPYC, Intel Xeon).", "r²SCAN relaxation of a wire, in VASP (14 atoms): 395 s on 32 vCPUs (Intel Xeon).", "r²SCAN single point of a wire, in VASP, 4 runs (14 atoms): 279 to 350 s each on 32 vCPUs (AMD EPYC).", "r²SCAN bands of a wire, in VASP (14 atoms): 514 s on 32 vCPUs (Intel Xeon).", "r²SCAN single point of a bulk crystal, in VASP (8 atoms): 482 s on 16 vCPUs (AMD EPYC).", "PBEsol bands of a wire, in VASP (14 atoms): 241 s on 32 vCPUs (Intel Xeon).", "PBEsol single point of a bulk crystal, in VASP (8 atoms): 141 s on 16 vCPUs (AMD EPYC).", "RPBE bands of a wire, in VASP (14 atoms): 355 s on 32 vCPUs (Intel Xeon).", "RPBE single point of a bulk crystal, in VASP (8 atoms): 118 s on 16 vCPUs (AMD EPYC).", "PBEsol bands with spin–orbit coupling of a wire, in VASP (14 atoms): 875 s on 32 vCPUs (AMD EPYC)."]}